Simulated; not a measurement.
{"formula": "Sr3Cr2O8", "space_group": "C2", "property": "the electronic permittivity and Born charges in a chosen functional, on the same structure", "method": {"name": "the electrons' response, starting from the crystal as relaxed in r²SCAN+U (U = 1 eV on Cr)", "program": "our DFT code", "settings": {"functional": "pbesol"}, "in_general": "Perturbation theory in the chosen functional, with no U, gives the electrons' response to a uniform field, with local fields and exchange and correlation. The structure and magnetic order stay the ground state's, so a difference between functionals is the electrons' alone. Against about 20 crystals' measurements, the mean permittivity in PBEsol was typically 10% high, in r²SCAN 4% high and in HSE06 2% off, more at narrow gaps. Our DFT code, or in a repeat VASP, gives the permittivity and the Born charges, and our own scripts impose the crystal's symmetry and the charges' sum rule, and take square roots for the indices."}, "values": {"electronic_permittivity_in_PBEsol": null, "refractive_index_in_PBEsol": null, "birefringence_in_PBEsol": null}, "structure": {"cell": {"a": 9.632, "b": 5.56, "c": 7.44, "beta": 115.4}, "sites": [["Sr", "2a", 0, 0, 0], ["Sr", "4c", 0.203, 0.9638, 0.6097], ["Cr", "4c", 0.0943, 0.4646, 0.783], ["O", "4c", 0.0129, 0.718, 0.2978], ["O", "4c", 0.0219, 0.2218, 0.3136], ["O", "4c", 0.175, 0.4201, 0.0302], ["O", "4c", 0.2312, 0.4673, 0.6955]], "relaxed_in": "r²SCAN+U (U = 1 eV on Cr)", "starting_structure": "a measured one from the Crystallography Open Database"}, "notes_on_the_results": {"notes": ["Electronic permittivity: no result. In PBEsol this magnet came out with no gap, or almost none. Its states weren't searched in that functional, so that needn't be the lowest."]}, "run_times": {"this_calculation": ["Our DFT code, PBEsol single point (13 atoms, 240 k-points, spin-polarised): 26 s on 16 vCPUs (Intel Xeon)."]}}